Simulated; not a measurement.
{"formula": "CsMn(NO2)3", "space_group": "R3", "property": "relaxed structure and formation energy", "method": {"name": "r²SCAN+U (U = 1.7 eV on Mn)", "program": "dft", "known_error": "On oxides and halides with a U in our tests, it missed measured formation enthalpies by 0.03 eV per atom and volumes by 1% on average. Its competing phases and elements may have used any of our builds. Put on one zero, their energies agreed within 0.13 meV per atom in nine of ten, but about one magnetic run in fifty ended in another state."}, "notes": ["A learned potential took the relaxation's first steps, and DFT finished it. No distortion of lower symmetry was looked for, except any that an order of spins or orbitals brings, so the crystal may be unstable against one.", "The hull is built from a list of measured and predicted phases of these elements, in the same method. Most of those were relaxed by a learned potential and then loosely by DFT, which in a few left the potential's cell as it was.", "The energies of the metals with a U, and of O₂, F₂ and Cl₂, each have a shift that is fitted to measured formation enthalpies.", "A label such as O1 counts that element's sites, in the structure's order.", "The formation energy is relative to bcc Cs, Mn's fitted energy, N₂ molecules and O₂'s fitted energy.", "Our list of phases has no other structure of this formula, so none was compared.", "Its gap is called direct or indirect in the zone of the magnetic cell, which is twice as large as the crystal's primitive cell and folds its bands.", "In our tests on oxides of divalent Mn or Ni, the gap in r²SCAN with a U was mostly too narrow, by up to 1.8 eV.", "r²SCAN+U can choose the wrong magnetic order, or give one to a crystal that really has none."], "values": {"formation_energy_eV_per_atom": -0.865, "energy_above_hull_meV_per_atom": 201, "band_gap_eV": 2.66, "gap_is_direct": false, "least_direct_gap_eV": 2.72, "density_g_per_cm3": 3.53, "volume_Å3_per_atom": 13.92, "magnetic_order": "antiferromagnetic", "kind_of_order_is_decided_in_this_method": true, "net_moment_μB_per_formula_unit": 0.0, "dimensions_of_bonding": 3, "is_polar": true, "nearest_neighbours_Å": {"N–O": 1.24, "Mn–O": 2.3, "Cs–O": 3.1}, "neighbours": {"Cs": "12 O at 3.10 to 3.17 Å [CsO₁₂ icosahedron]", "Mn": "6 O (3 at 2.30 and 3 at 2.75 Å) and 3 N at 2.42 Å [3 more N at 2.96 Å]", "N": "2 O at 1.24 and 1.26 Å (115° apart) and 1 Mn at 2.42 Å", "O1": "1 N at 1.26 Å, 1 Mn at 2.30 Å (N–O–Mn 109°) and 2 Cs at 3.13 and 3.17 Å", "O2": "1 N at 1.24 Å, 1 Mn at 2.75 Å (N–O–Mn 87°) and 2 Cs at 3.10 and 3.16 Å"}, "lowest_mixture_of_other_formulas": [{"formula": "CsNO3", "space_group": "P3_1", "share_of_atoms": 0.455, "formation_energy_eV_per_atom": -1.161}, {"formula": "MnO2", "space_group": "P4_2/mnm", "share_of_atoms": 0.273, "formation_energy_eV_per_atom": -1.836, "structure_is_from": "the Materials Project"}, {"formula": "N2O4", "space_group": "Im-3", "share_of_atoms": 0.136, "formation_energy_eV_per_atom": -0.275, "structure_is_from": "the Materials Project"}, {"formula": "N2", "share_of_atoms": 0.136}], "energy_above_that_mixture_meV_per_atom": 201}, "structure": {"cell": {"a": 7.605, "c": 9.173}, "sites": [["Cs", "3a", 0, 0, 0], ["Mn", "3a", 0, 0, 0.4603], ["N", "9b", 0.1851, 0.3907, 0.3014], ["O", "9b", 0.0142, 0.2307, 0.2921], ["O", "9b", 0.1, 0.7064, 0.4029]], "relaxed_in": "r²SCAN+U (U = 1.7 eV on Mn)", "before_relaxation": {"source": "a calculated one from the Open Quantum Materials Database", "space_group": "R3", "cell": {"a": 7.449, "c": 8.982}, "sites": [["Cs", "3a", 0, 0, 0], ["Mn", "3a", 0, 0, 0.4626], ["N", "9b", 0.1788, 0.39, 0.303], ["O", "9b", 0.0031, 0.2277, 0.2845], ["O", "9b", 0.1005, 0.7181, 0.4112]]}}, "notes_on_the_results": {"notes": ["Occupations of the d shells' natural orbitals, out of 1 for each spin, with U = 1.7 eV on Mn: Mn, majority 1.00 × 2, 0.99 × 3 and minority 0.08 × 2, 0.02 × 3."]}, "run_times": {"relaxation_and_ground_state": ["The learned potential PET-OMat, first guess at the structure, which DFT may not use (11 atoms): 11 s on 4 vCPUs (AMD EPYC).", "r²SCAN+U single point, 5 runs (spin-polarised): from 11 s (11 atoms, 54 k-points, light settings) to 18 s (11 atoms, 128 k-points, light settings) on 4 vCPUs (Intel Xeon), summing to 71 s.", "r²SCAN+U single point, 4 runs (spin-polarised): from 5 s (22 atoms, 40 k-points, light settings) to 16 s (11 atoms, 250 k-points) on 16 vCPUs, summing to 45 s.", "r²SCAN+U relaxation (11 atoms, 54 k-points, spin-polarised, 7 steps): 12 s on 16 vCPUs (Intel Xeon).", "r²SCAN+U single point with band energies, 2 runs (22 atoms, 5×5×5 k-mesh, spin-polarised): 15 s (bands at 19 k-points) and 25 s (bands at 42 k-points) on 16 vCPUs (Intel Xeon).", "Together these used 31 vCPU-minutes."]}}